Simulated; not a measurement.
{"formula": "BaClF", "space_group": "P4/nmm", "property": "relaxed structure and ground state", "method": {"name": "MS2", "program": "VASP 6.6.1", "in_general": "The crystal is relaxed with density functional theory in VASP, a plane-wave PAW code, using MS2, a meta-GGA functional, with spin. DFT starts from a learned potential's guess (PET-MAD or PET-OMat) where that lies near the starting structure, and from the starting structure too where the guess goes far. A few collinear magnetic orders are tried wherever a moment survives, and the relaxation keeps the starting symmetry unless such an order lowers it. All this is at 0 K, for perfectly ordered crystals, without zero-point energy, spin–orbit coupling, a Hubbard U or long-range dispersion forces. VASP gives the energies, forces and stresses, and our own optimiser moves the atoms and the cell, with the stress corrected for the finite cutoff. In our tests, runs on one structure settled in states up to 0.17 eV per atom apart, and volumes were up to 8% too small."}, "structure": {"origin_choice": 2, "cell": {"a": 4.401, "c": 7.217}, "sites": [["Ba", "2c", 0.25, 0.25, 0.2037], ["Cl", "2c", 0.25, 0.25, 0.649], ["F", "2a", 0.75, 0.25, 0]], "relaxed_in": "MS2", "starting_structure": "a measured one from the Crystallography Open Database", "before_relaxation": {"space_group": "P4/nmm", "origin_choice": 2, "cell": {"a": 4.394, "c": 7.225}, "sites": [["Ba", "2c", 0.25, 0.25, 0.2049], ["Cl", "2c", 0.25, 0.25, 0.6472], ["F", "2a", 0.75, 0.25, 0]]}}, "values": {"volume_Å3_per_atom": 23.29, "density_g_per_cm3": 4.56, "formation_energy_eV_per_atom": -3.397, "band_gap_eV": 5.88, "least_direct_gap_eV": 5.88, "magnetic_order": "none"}, "measured": ["Measured at an unlisted temperature: a = 4.394 Å and c = 7.225 Å (Sauvage, Acta Crystallographica B, 1974; COD 9013891). The relaxed volume is 0.2% larger. In the measured cell, the relaxed fractional coordinates put every atom within 0.02 Å of its measured place."], "notes_on_the_results": {"notes": ["Relaxed BaClF: space group P4/nmm, 6 atoms in the primitive cell, 23.29 Å³ per atom, 4.56 g/cm³", "Neighbours: Ba has 4 F at 2.65 Å and 5 Cl (1 at 3.21 and 4 at 3.29 Å) [1 more Cl at 4.00 Å]. Cl has 5 Ba (1 at 3.21 and 4 at 3.29 Å). F has 4 Ba at 2.65 Å.", "Formation energy: −3.397 eV per atom, from bcc Ba (space group Im-3m), Cl₂ molecules and F₂ molecules.", "Magnetism: no moments survive from a start with parallel spins.", "Band gap (MS2): 5.88 eV, direct, at Γ."]}, "run_times": {"this_calculation": ["VASP, MS2 single point, 2 runs (6 atoms): 57 s (36 k-points, spin-polarised, light settings) and 79 s (150 k-points) on 4 vCPUs (AMD EPYC).", "The learned potential PET-OMat, finite-difference Hessian to precondition DFT's relaxation (6 atoms): 16 s on 4 vCPUs (AMD EPYC).", "VASP, MS2 relaxation (6 atoms, 36 k-points, 3 steps): 2.6 min on 4 vCPUs (AMD EPYC).", "VASP, MS2 single point with band energies (6 atoms, 64 k-points, bands at 66 k-points): 4.5 min on 4 vCPUs (AMD EPYC).", "Together these used 39 vCPU-minutes."]}}